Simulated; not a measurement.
{"material": "amorphous B₆₀La₂₂Zr₁₈ oxide", "family": "silicate glasses and oxynitrides", "design": {"base": "B", "second": "La", "second_percent": 22, "third": "Zr", "third_percent": 18, "fourth": null, "fourth_percent": 0, "nitrogen": 0}, "nominal_atomic_percent": {"B": 23.17, "La": 8.49, "O": 61.39, "Zr": 6.95}, "method": "One cell of this glass, which learned potentials quenched from the melt and DFT then relaxed. One cell's values scatter about the glass's. Springs kept the hot anions from pairing. So fast a quench leaves more disorder than a real glass has, and the composition may really crystallise or unmix. VASP then calculated the cells in r²SCAN+rVV10 at one k-point, without spin. A cell counts as relaxed if no force is over 0.15 eV/Å. A learned potential proposes how the ions follow a strain or a field, and directions in which it slides are pinned. That can leave one cell's modulus a fifth too high. The moduli are Voigt's averages, an upper bound. Neighbours are counted within 1.32 times the cation's usual distance to its three nearest anions, and their means are over the cations. The mean bond length averages each kind of bond's median. The formation energy is from the elements' crystals and molecules, whose runs had their own cutoff and k-meshes, with no correction. The electrons' responses are plain r²SCAN's. The spectrum is of independent electrons on a finer mesh, with the empty bands raised by HSE06's shift. Tauc's line is fitted where α is 30,000 to 200,000 per cm, and no gap is given where it ends well below the cells' lowest transitions. The index is at 633 nm, from ε∞ in a finite field, with that spectrum's dispersion.", "check_against_measurements": {"summary": "Against measurements on dense films and bulk glasses of oxides and oxynitrides, this method's mean error, and its root-mean-square error in a change, were: density 1% low and 5% (45 cases); Young's modulus 18% low and 21% (29 cases); index 1% high and 3% (34 cases); dielectric constant κ 3% low and 37% (76 cases); Tauc gap 13% low and 23% (31 cases, and 1 with no value). Over amorphous materials of all sorts, they were 1% high and 2% for 50 bond lengths, and 1% high and 13% for 53 coordination numbers. No formation energy or thermal conductivity was compared.", "properties": {"density": {"bar": "met", "least_change_taken_as_resolved": "12%"}, "Young's modulus": {"bar": "missed, with an error in a change of 21% (23% among films), against a bar of 11% and 64% for predicting no change", "least_change_taken_as_resolved": "26%"}, "refractive index": {"bar": "missed, with an error in a change of 4.1% among films, against a bar of 3.5% and 19% for predicting no change", "least_change_taken_as_resolved": "7%"}, "dielectric constant κ": {"bar": "missed, with an error in a change of 37% (45% among films), against a bar of 15% and 90% for predicting no change", "least_change_taken_as_resolved": "57%"}, "Tauc gap": {"bar": "missed, with an error in a change of 23%, against a bar of 9% and 39% for predicting no change", "least_change_taken_as_resolved": "26%"}, "mean bond length": {"bar": "missed, with an error in a change of 2.7% among films, against a bar of 2% and 22% for predicting no change", "least_change_taken_as_resolved": "4%"}, "mean coordination number": {"bar": "missed, with an error in a change of 13% (15% among films), against a bar of 10% and 69% for predicting no change", "least_change_taken_as_resolved": "17%"}}}, "atoms_in_the_cell": {"B": 23, "La": 9, "O": 62, "Zr": 7}, "density_g_per_cm3": 4.139, "youngs_modulus_gpa": 63.029, "mean_coordination": 4.744, "mean_bond_length_angstrom": 1.999, "formation_energy_ev_per_atom": -3.092, "static_dielectric_constant": 11.906, "refractive_index": 1.818, "tauc_gap_ev": 5.761, "bulk_modulus_gpa": 57.578, "shear_modulus_gpa": 23.919, "electronic_dielectric_constant": 3.231, "hse06_gap_between_levels_at_gamma_ev": 5.35, "failures": [], "structure_from_the_learned_potential": {"cubic_cell_side_angstrom": 10.76, "positions_angstrom": {"B": [[9.626, 0.057, 3.318], [0.473, 10.527, 8.021], [4.365, 4.648, 2.119], [5.048, 3.021, 7.249], [2.59, 8.575, 1.269], [5.943, 1.397, 8.823], [9.859, 5.477, 3.087], [3.32, 7.285, 4.072], [7.622, 2.14, 10.398], [8.282, 3.989, 5.544], [6.412, 3.28, 1.308], [2.266, 3.143, 9.355], [2.294, 9.325, 6.591], [3.278, 7.704, 8.26], [9.977, 7.346, 8.016], [3.437, 4.789, 4.286], [1.459, 2.021, 1.771], [7.655, 6.821, 0.383], [7.889, 8.563, 7.625], [7.485, 5.366, 3.732], [0.116, 3.578, 8.172], [8.951, 8.922, 0.808], [4.961, 0.187, 2.062]], "La": [[0.16, 2.64, 4.167], [0.858, 6.272, 5.877], [6.625, 1.687, 4.362], [5.888, 5.796, 6.21], [2.859, 0.045, 9.942], [6.504, 8.783, 4.037], [4.892, 5.309, 9.928], [1.39, 5.278, 0.508], [5.972, 9.422, 10.571]], "O": [[10.629, 8.078, 7.126], [8.298, 7.793, 1.205], [6.336, 7.037, 0.153], [4.314, 4.153, 7.454], [10.195, 9.243, 1.3], [6.768, 6.46, 3.946], [0.251, 10.745, 9.371], [6.903, 3.272, 10.758], [10.456, 4.913, 4.181], [0.958, 3.645, 9.306], [6.604, 5.52, 8.375], [1.258, 1.281, 0.611], [3.521, 5.472, 1.509], [1.893, 1.384, 5.383], [4.495, 0.597, 0.855], [1.687, 7.563, 1.044], [3.17, 6.542, 8.937], [9.56, 3.539, 8.421], [4.134, 4.061, 3.36], [8.556, 10.492, 4.115], [5.015, 0.439, 8.623], [7.177, 4.249, 4.573], [1.004, 3.314, 1.891], [3.615, 8.867, 0.482], [4.417, 0.48, 3.328], [6.912, 9.192, 8.29], [3.09, 3.665, 10.255], [3.983, 8.418, 3.899], [8.19, 8.732, 6.316], [8.514, 5.256, 2.847], [8.425, 9.893, 0.024], [3.455, 10.076, 6.095], [1.876, 1.412, 2.911], [3.925, 6.071, 4.57], [8.782, 2.756, 5.38], [10.341, 0.034, 7.048], [0.043, 10.189, 3.714], [6.7, 2.385, 2.221], [10.461, 6.145, 8.43], [6.2, 10.587, 5.552], [5.551, 4.366, 1.462], [9.668, 1.058, 2.409], [5.993, 2.599, 8.159], [10.16, 7.671, 4.447], [8.399, 5.822, 10.603], [8.647, 7.592, 8.368], [4.108, 8.752, 8.639], [4.737, 2.324, 6.11], [1.753, 10.046, 7.781], [6.917, 1.141, 9.747], [2.134, 9.414, 2.325], [2.44, 4.264, 5.036], [0.75, 3.642, 6.939], [1.977, 7.077, 3.871], [8.405, 5.003, 6.435], [1.419, 9.283, 5.456], [2.599, 7.907, 7.038], [5.581, 7.95, 6.136], [8.913, 1.993, 10.656], [10.582, 6.174, 2.159], [2.577, 2.13, 8.465], [6.089, 10.127, 2.11]], "Zr": [[10.083, 0.498, 0.351], [2.647, 2.738, 6.495], [0.485, 8.091, 2.775], [9.996, 9.427, 5.581], [8.539, 5.24, 8.673], [2.625, 10.539, 4.071], [5.236, 9.691, 7.018]]}}, "structure_relaxed_by_dft": {"cubic_cell_side_angstrom": 10.787, "positions_angstrom": {"B": [[9.661, 0.065, 3.327], [0.475, 10.545, 8.049], [4.384, 4.665, 2.127], [5.071, 3.034, 7.262], [2.597, 8.603, 1.277], [5.969, 1.407, 8.847], [9.882, 5.5, 3.119], [3.341, 7.298, 4.085], [7.658, 2.142, 10.429], [8.279, 3.979, 5.551], [6.426, 3.282, 1.309], [2.258, 3.161, 9.404], [2.299, 9.352, 6.606], [3.304, 7.735, 8.275], [9.995, 7.358, 8.007], [3.444, 4.8, 4.306], [1.47, 2.02, 1.771], [7.66, 6.831, 0.369], [7.907, 8.584, 7.635], [7.487, 5.369, 3.742], [0.125, 3.616, 8.202], [8.959, 8.941, 0.823], [4.974, 0.187, 2.05]], "La": [[0.188, 2.665, 4.179], [0.897, 6.297, 5.907], [6.652, 1.675, 4.355], [5.893, 5.817, 6.224], [2.873, 0.055, 9.951], [6.501, 8.801, 4.044], [4.907, 5.289, 9.95], [1.4, 5.285, 0.562], [5.995, 9.435, 10.591]], "O": [[10.659, 8.112, 7.138], [8.298, 7.807, 1.195], [6.337, 7.045, 0.135], [4.327, 4.161, 7.475], [10.188, 9.271, 1.361], [6.776, 6.471, 3.951], [0.25, 10.746, 9.404], [6.937, 3.278, 0.003], [10.483, 4.94, 4.219], [0.964, 3.697, 9.343], [6.603, 5.568, 8.393], [1.271, 1.282, 0.607], [3.538, 5.495, 1.517], [1.909, 1.395, 5.402], [4.511, 0.593, 0.836], [1.689, 7.586, 1.059], [3.225, 6.56, 8.941], [9.591, 3.561, 8.443], [4.137, 4.082, 3.367], [8.576, 10.498, 4.097], [5.03, 0.454, 8.644], [7.168, 4.25, 4.585], [1.014, 3.319, 1.899], [3.619, 8.902, 0.484], [4.427, 0.475, 3.318], [6.926, 9.213, 8.305], [3.092, 3.669, 10.309], [4.016, 8.425, 3.903], [8.207, 8.76, 6.325], [8.536, 5.265, 2.875], [8.456, 9.908, 0.013], [3.466, 10.104, 6.112], [1.893, 1.411, 2.911], [3.929, 6.084, 4.609], [8.806, 2.759, 5.361], [10.371, 0.029, 7.069], [0.056, 10.238, 3.748], [6.69, 2.365, 2.21], [10.477, 6.142, 8.387], [6.191, 10.606, 5.547], [5.568, 4.374, 1.463], [9.713, 1.072, 2.42], [6.015, 2.612, 8.18], [10.2, 7.691, 4.47], [8.415, 5.84, 10.605], [8.666, 7.607, 8.374], [4.109, 8.804, 8.66], [4.77, 2.342, 6.114], [1.758, 10.067, 7.804], [6.947, 1.15, 9.768], [2.144, 9.435, 2.344], [2.45, 4.266, 5.059], [0.774, 3.674, 6.97], [1.993, 7.093, 3.881], [8.373, 4.982, 6.459], [1.426, 9.307, 5.465], [2.607, 7.931, 7.057], [5.589, 7.975, 6.16], [8.952, 1.992, 10.689], [10.606, 6.202, 2.191], [2.563, 2.147, 8.506], [6.101, 10.143, 2.103]], "Zr": [[10.115, 0.491, 0.361], [2.658, 2.743, 6.53], [0.498, 8.116, 2.802], [10.024, 9.457, 5.598], [8.542, 5.253, 8.674], [2.635, 10.581, 4.081], [5.249, 9.726, 7.038]]}}, "run_times": ["melt and quench on the learned potential PET-MAD-S 1.6 (with VASP's single points, to correct its pressure), 6 runs (101 atoms): 7,396 to 8,033 s each on 4 vCPUs (AMD EPYC).", "r²SCAN+rVV10 relaxation in VASP, 6 runs (101 atoms): 438 to 776 s each on 16 vCPUs (AMD EPYC).", "r²SCAN response to a field in VASP, 4 runs (101 atoms): 2,348 to 2,740 s each on 16 vCPUs (AMD EPYC, Intel Xeon).", "r²SCAN+rVV10 force constants in VASP, 4 runs (101 atoms): 512 to 1,416 s each on 16 vCPUs (AMD EPYC, Intel Xeon).", "r²SCAN+rVV10 elastic constants in VASP, 6 runs (101 atoms): 1,147 to 2,129 s each on 16 vCPUs (AMD EPYC).", "HSE06 levels in VASP, 4 runs (101 atoms): 261 to 343 s each on 16 vCPUs (AMD EPYC).", "r²SCAN optical spectrum in VASP, 4 runs (101 atoms): 812 to 1,924 s each on 16 vCPUs (AMD EPYC, Intel Xeon)."]}